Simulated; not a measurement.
{"formula": "SrAg8Se6", "space_group": "R-3", "property": "relaxed structure and formation energy", "method": {"name": "r²SCAN", "program": "dft", "known_error": "On compounds other than oxides and halides in our tests, it missed measured formation enthalpies by 0.06 eV per atom and volumes by 1.6% on average. Its competing phases and elements may have used any of our builds. Put on one zero, their energies agreed within 0.13 meV per atom in nine of ten, but about one magnetic run in fifty ended in another state."}, "notes": ["A learned potential took the relaxation's first steps, and DFT finished it. No distortion of lower symmetry was looked for, except any that an order of spins or orbitals brings, so the crystal may be unstable against one.", "The hull is built from a list of measured and predicted phases of these elements, in the same method. Most of those were relaxed by a learned potential and then loosely by DFT, which in a few left the potential's cell as it was.", "In our tests the cohesive energies of 22 transition metals missed by 0.4 eV per atom on average, and a compound carries its elements' errors in proportion.", "The states at the Fermi level are averaged over about 0.1 eV.", "A label such as Ag1 counts that element's sites, in the structure's order.", "The formation energy is relative to fcc Ag, fcc Sr (ferromagnetic in r²SCAN, unlike the real metal; the moments lower that metal by about 8 meV per Sr atom) and trigonal Se.", "Our list of phases has no other structure of this formula, so none was compared."], "structure": {"cell": {"a": 7.303, "c": 21.833}, "sites": [["Ag", "6c", 0, 0, 0.3356], ["Ag", "18f", 0.0084, 0.3139, 0.1312], ["Sr", "3a", 0, 0, 0], ["Se", "18f", 0.0063, 0.3593, 0.9242]], "relaxed_in": "r²SCAN", "before_relaxation": {"source": "a calculated one from the Alexandria database", "space_group": "R-3", "cell": {"a": 7.37, "c": 21.96}, "sites": [["Ag", "6c", 0, 0, 0.3359], ["Ag", "18f", 0.0097, 0.3116, 0.1304], ["Sr", "3a", 0, 0, 0], ["Se", "18f", 0.0072, 0.3611, 0.924]]}}, "values": {"formation_energy_eV_per_atom": -0.364, "energy_above_hull_meV_per_atom": 62, "cohesive_energy_eV_per_atom": 3.03, "band_gap_eV": 0.0, "states_at_fermi_level_per_eV_per_atom": 0.5, "unenhanced_sommerfeld_coefficient_mJ_per_K2_per_mol_of_atoms": 1.17, "density_g_per_cm3": 7.04, "volume_Å3_per_atom": 22.41, "magnetic_order": "none", "dimensions_of_bonding": 3, "is_polar": false, "nearest_neighbours_Å": {"Ag–Se": 2.72, "Sr–Se": 3.08}, "neighbours": {"Ag1": "6 Se at 2.88 Å [AgSe₆ octahedron, angles 86 to 94°]", "Ag2": "4 Se at 2.72 to 2.76 Å and 3 Ag (1 at 2.84 and 2 at 2.92 Å) [AgSe₄, with angles of 94 to 118°]", "Sr": "6 Se at 3.08 Å [SrSe₆ octahedron, angles 86 to 94°]", "Se": "6 Ag at 2.72 to 2.88 Å and 1 Sr at 3.08 Å"}, "shortest_distances_of_other_pairs_Å": {"Ag–Sr": 3.65}, "lowest_mixture_of_other_formulas": [{"formula": "Ag2Se", "space_group": "P2_12_12_1", "share_of_atoms": 0.733, "formation_energy_eV_per_atom": -0.132, "structure_is_from": "the Materials Project"}, {"formula": "AgSe2", "space_group": "Pnnm", "share_of_atoms": 0.133, "formation_energy_eV_per_atom": -0.088, "structure_is_by_analogy": true}, {"formula": "SrSe", "space_group": "Fm-3m", "share_of_atoms": 0.133, "formation_energy_eV_per_atom": -2.376, "structure_is_from": "the Materials Project"}], "energy_above_that_mixture_meV_per_atom": 62}, "notes_on_the_results": {"notes": ["Through its 6 Se, Ag1 shares edges with 9 Ag and 3 Sr, and corners with 12 Ag (Ag–Se–Ag 125 to 168°). Through its 4 Se, Ag2 shares edges with 5 Ag and 1 Sr, and corners with 10 Ag (Ag–Se–Ag 92 to 168°) and 2 Sr. Through its 6 Se, Sr shares edges with 12 Ag, and corners with 12 Ag.", "No lower state came from starting with parallel or opposed spins.", "Its Fermi level lies about 0.3 eV below a gap of about 0.3 eV, with 2 holes between them for every 15 atoms."]}, "run_times": {"relaxation_and_ground_state": ["The learned potential PET-MAD, first guess at the structure, which DFT may not use (15 atoms): 16 s on 4 vCPUs (Intel Xeon).", "r²SCAN single point, 2 runs (15 atoms): 21 s (100 k-points, light settings) and 65 s (3×3×3 k-mesh, spin-polarised) on 4 vCPUs (Intel Xeon).", "r²SCAN single point, 9 runs: from 11 s to 20 s (both of those: 15 atoms, 100 k-points, spin-polarised, light settings) on 16 vCPUs (Intel Xeon), summing to 2.3 min.", "r²SCAN relaxation (15 atoms, 5×5×5 k-mesh, 6 steps): 20 s on 16 vCPUs (Intel Xeon).", "r²SCAN single point with band energies (15 atoms, 196 k-points, bands at 138 k-points): 44 s on 16 vCPUs (Intel Xeon).", "Together these used 61 vCPU-minutes."]}}